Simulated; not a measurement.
{"material": "amorphous Sn₈₀Zr₂₀ oxide", "family": "amorphous oxide semiconductors", "design": {"base": "Sn", "second": "Zr", "second_percent": 20, "third": null, "third_percent": 0, "fourth": null, "fourth_percent": 0}, "nominal_atomic_percent": {"O": 66.67, "Sn": 26.67, "Zr": 6.67}, "method": "One cell of this glass, which learned potentials quenched from the melt and DFT then relaxed. One cell's values scatter about the glass's. Springs kept the hot anions from pairing. So fast a quench leaves more disorder than a real glass has, and the composition may really crystallise or unmix. VASP then calculated the cells in r²SCAN+rVV10 at one k-point, without spin. A cell counts as relaxed if no force is over 0.15 eV/Å. A learned potential proposes how the ions follow a strain or a field, and directions in which it slides are pinned. That can leave one cell's modulus a fifth too high. The moduli are Voigt's averages, an upper bound. Neighbours are counted within 1.32 times the cation's usual distance to its three nearest anions, and their means are over the cations. The mean bond length averages each kind of bond's median. The formation energy is from the elements' crystals and molecules, whose runs had their own cutoff and k-meshes, with no correction. The electrons' responses are plain r²SCAN's. ε∞ is from our DFT code, by perturbation theory on a 3×3×3 mesh, with the cells as VASP had relaxed them. The ions' part of κ is VASP's, with Born charges from a finite field at one k-point. The spectrum is VASP's, of independent electrons on a 3×3×3 mesh, with the empty bands raised by HSE06's shift. Tauc's line is fitted where α is 30,000 to 200,000 per cm, and no gap is given where it ends well below the cells' lowest transitions. The index is at 633 nm, from our DFT code's ε∞, with that spectrum's dispersion.", "check_against_measurements": {"summary": "Against measurements on dense films and bulk glasses of oxides and oxynitrides, this method's mean error, and its root-mean-square error in a change, were: density 1% low and 5% (45 cases); Young's modulus 18% low and 21% (29 cases); index 1% high and 3% (34 cases); dielectric constant κ 3% low and 37% (76 cases); Tauc gap 13% low and 23% (31 cases, and 1 with no value). Over amorphous materials of all sorts, they were 1% high and 2% for 50 bond lengths, and 1% high and 13% for 53 coordination numbers. No formation energy or thermal conductivity was compared. Those cases had ε∞ from VASP's finite field at one k-point, so the index and κ with our DFT code's ε∞ haven't been compared with measurements.", "properties": {"density": {"bar": "met", "least_change_taken_as_resolved": "12%"}, "Young's modulus": {"bar": "missed, with an error in a change of 21% (23% among films), against a bar of 11% and 64% for predicting no change", "least_change_taken_as_resolved": "26%"}, "refractive index": {"bar": "missed, with an error in a change of 4.1% among films, against a bar of 3.5% and 19% for predicting no change", "least_change_taken_as_resolved": "7%"}, "dielectric constant κ": {"bar": "missed, with an error in a change of 37% (45% among films), against a bar of 15% and 90% for predicting no change", "least_change_taken_as_resolved": "57%"}, "mean bond length": {"bar": "missed, with an error in a change of 2.7% among films, against a bar of 2% and 22% for predicting no change", "least_change_taken_as_resolved": "4%"}, "mean coordination number": {"bar": "missed, with an error in a change of 13% (15% among films), against a bar of 10% and 69% for predicting no change", "least_change_taken_as_resolved": "17%"}}}, "atoms_in_the_cell": {"O": 66, "Sn": 27, "Zr": 6}, "density_g_per_cm3": 6.319, "youngs_modulus_gpa": 124.805, "mean_coordination": 5.879, "mean_bond_length_angstrom": 2.079, "formation_energy_ev_per_atom": -2.081, "static_dielectric_constant": 15.397, "refractive_index": 2.126, "bulk_modulus_gpa": 120.736, "shear_modulus_gpa": 47.0, "electronic_dielectric_constant": 4.326, "hse06_gap_between_levels_at_gamma_ev": 2.596, "failures": [], "structure_from_the_learned_potential": {"cubic_cell_side_angstrom": 10.823, "positions_angstrom": {"O": [[5.016, 6.987, 1.599], [6.614, 3.124, 5.599], [1.992, 3.313, 7.518], [5.274, 7.419, 7.521], [5.033, 3.436, 3.283], [9.157, 8.546, 4.332], [9.986, 0.857, 5.686], [4.414, 1.406, 1.047], [2.897, 8.804, 2.619], [0.408, 5.014, 9.958], [3.536, 6.531, 3.88], [5.147, 10.047, 8.252], [3.345, 1.037, 8.813], [9.37, 10.453, 0.539], [0.0, 5.601, 6.943], [10.475, 8.848, 6.671], [0.61, 3.261, 5.338], [6.335, 4.771, 10.665], [4.72, 10.489, 3.171], [9.089, 5.933, 4.256], [5.875, 5.963, 4.909], [1.225, 10.357, 10.263], [7.205, 0.594, 4.097], [9.683, 10.755, 8.554], [3.149, 1.787, 3.894], [1.378, 0.371, 7.471], [8.402, 3.244, 9.825], [4.758, 0.654, 5.787], [7.272, 9.524, 6.206], [1.273, 3.292, 2.46], [8.806, 3.366, 4.331], [1.403, 5.81, 1.503], [10.652, 1.819, 0.461], [6.472, 5.057, 7.468], [7.528, 1.385, 7.298], [6.332, 8.427, 3.435], [7.477, 2.332, 1.459], [5.779, 7.326, 9.958], [10.485, 2.656, 8.537], [0.896, 5.553, 4.263], [0.413, 10.683, 3.213], [8.267, 6.68, 6.604], [6.457, 10.035, 1.043], [7.13, 5.45, 2.572], [4.056, 9.584, 0.024], [7.489, 0.399, 9.83], [3.902, 4.688, 1.499], [4.292, 8.99, 5.558], [0.614, 8.258, 1.457], [1.956, 10.434, 5.302], [2.142, 0.569, 1.655], [7.792, 8.682, 8.972], [3.471, 4.237, 5.279], [2.464, 2.768, 10.78], [2.631, 6.529, 6.694], [3.043, 7.139, 10.286], [8.445, 7.62, 1.219], [3.884, 4.904, 9.17], [9.75, 4.343, 1.655], [0.826, 8.023, 4.58], [0.041, 7.889, 9.418], [8.574, 5.945, 9.38], [2.623, 9.042, 8.134], [4.773, 2.858, 7.304], [5.586, 2.361, 9.657], [8.619, 3.792, 7.033]], "Sn": [[5.081, 5.469, 3.045], [5.954, 10.008, 4.789], [8.149, 1.728, 5.338], [10.719, 9.868, 4.928], [10.541, 4.062, 3.612], [0.366, 10.278, 1.271], [7.078, 6.782, 8.344], [1.794, 4.846, 6.11], [4.617, 5.782, 10.76], [6.265, 1.256, 0.4], [7.975, 9.135, 0.086], [0.496, 1.991, 6.863], [3.525, 3.038, 8.882], [8.015, 7.354, 3.117], [0.644, 3.64, 0.582], [1.741, 7.124, 3.043], [2.978, 0.474, 10.654], [4.869, 8.944, 1.871], [7.131, 10.34, 7.956], [1.069, 6.926, 10.725], [4.255, 8.383, 9.106], [7.834, 4.216, 0.931], [9.375, 1.401, 9.845], [10.079, 7.097, 5.693], [2.707, 10.665, 3.502], [9.756, 4.635, 8.501], [4.299, 6.989, 5.799]], "Zr": [[0.473, 9.539, 8.435], [3.366, 10.552, 6.965], [7.636, 4.939, 5.573], [4.612, 2.673, 5.206], [3.344, 2.807, 2.143], [6.648, 3.167, 8.08]]}}, "structure_relaxed_by_dft": {"cubic_cell_side_angstrom": 10.811, "positions_angstrom": {"O": [[5.007, 6.971, 1.6], [6.61, 3.123, 5.574], [2.0, 3.302, 7.497], [5.246, 7.377, 7.533], [5.019, 3.432, 3.291], [9.122, 8.549, 4.322], [9.966, 0.866, 5.688], [4.403, 1.388, 1.062], [2.893, 8.795, 2.624], [0.415, 5.005, 9.933], [3.533, 6.528, 3.868], [5.163, 10.033, 8.252], [3.355, 1.023, 8.807], [9.35, 10.414, 0.527], [0.003, 5.596, 6.929], [10.453, 8.849, 6.666], [0.619, 3.254, 5.317], [6.351, 4.792, 10.6], [4.724, 10.484, 3.17], [9.091, 5.925, 4.255], [5.881, 5.972, 4.897], [1.208, 10.354, 10.254], [7.228, 0.572, 4.088], [9.646, 10.744, 8.521], [3.13, 1.801, 3.913], [1.375, 0.383, 7.464], [8.391, 3.237, 9.815], [4.756, 0.652, 5.78], [7.262, 9.497, 6.207], [1.264, 3.27, 2.454], [8.802, 3.364, 4.316], [1.425, 5.793, 1.488], [10.623, 1.816, 0.471], [6.477, 5.048, 7.453], [7.507, 1.395, 7.286], [6.321, 8.414, 3.427], [7.446, 2.353, 1.48], [5.799, 7.348, 9.969], [10.479, 2.646, 8.533], [0.914, 5.538, 4.235], [0.356, 10.698, 3.21], [8.259, 6.674, 6.6], [6.441, 10.014, 1.033], [7.122, 5.436, 2.568], [4.034, 9.571, 0.032], [7.477, 0.42, 9.824], [3.923, 4.657, 1.479], [4.293, 8.977, 5.551], [0.611, 8.245, 1.45], [1.942, 10.409, 5.297], [2.131, 0.558, 1.671], [7.804, 8.667, 8.953], [3.5, 4.278, 5.308], [2.45, 2.75, 10.761], [2.595, 6.554, 6.672], [3.049, 7.132, 10.266], [8.441, 7.595, 1.23], [3.874, 4.897, 9.159], [9.741, 4.348, 1.643], [0.799, 8.014, 4.56], [0.04, 7.874, 9.402], [8.582, 5.94, 9.369], [2.621, 9.038, 8.127], [4.788, 2.85, 7.308], [5.564, 2.369, 9.673], [8.623, 3.775, 7.019]], "Sn": [[5.073, 5.459, 3.042], [5.96, 9.991, 4.781], [8.139, 1.735, 5.329], [10.687, 9.865, 4.916], [10.533, 4.053, 3.601], [0.353, 10.269, 1.281], [7.073, 6.774, 8.346], [1.793, 4.848, 6.1], [4.621, 5.78, 10.74], [6.254, 1.255, 0.411], [7.952, 9.094, 0.087], [0.489, 1.997, 6.85], [3.526, 3.027, 8.873], [8.0, 7.335, 3.126], [0.643, 3.635, 0.574], [1.739, 7.115, 3.035], [2.964, 0.473, 10.649], [4.854, 8.933, 1.87], [7.152, 10.334, 7.949], [1.08, 6.915, 10.702], [4.26, 8.382, 9.1], [7.824, 4.225, 0.919], [9.361, 1.392, 9.832], [10.062, 7.1, 5.695], [2.719, 10.656, 3.514], [9.757, 4.63, 8.481], [4.287, 6.976, 5.792]], "Zr": [[0.471, 9.533, 8.425], [3.365, 10.545, 6.962], [7.623, 4.935, 5.559], [4.612, 2.678, 5.212], [3.334, 2.796, 2.143], [6.658, 3.167, 8.109]]}}, "run_times": ["r²SCAN response to a field in our DFT code, 4 runs (99 to 102 atoms): 30 to 49 s each on one H100."]}